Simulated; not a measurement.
{"formula": "YI3", "space_group": "R-3", "property": "effective masses", "method": {"name": "r²SCAN+rVV10 without spin–orbit coupling or phonons, as the bare bands' conductivity masses, averaged over each edge's carriers at 300 K", "program": "The DFT code and BoltzTraP2 26.3.1", "known_error": "In our tests against HSE06 with spin–orbit coupling, r²SCAN's mean masses were 8% off for the electrons of 12 semiconductors and 13% off for the holes of nine, which were mostly too light."}, "notes": ["A carrier's mass is the harmonic mean over directions.", "The distance to the next band is the least at one k-point, among the states within 0.1 eV of the edge.", "Spin–orbit coupling on its heavy atoms can change the masses markedly.", "Coordinates of k are in the reciprocal axes of the conventional cell.", "The remaining notes are on the crystal's structure and ground state.", "The gap of a halide in r²SCAN+rVV10 is typically 25 to 35% too narrow, by our tests.", "With spin–orbit coupling a gap in r²SCAN+rVV10 is usually too narrow, so it needn't be nearer the real one than the gap without."], "structure": {"cell": {"a": 7.493, "c": 20.812}, "sites": [["Y", "6c", 0, 0, 0.1663], ["I", "18f", 0.0009, 0.3423, 0.4158]], "relaxed_in": "r²SCAN+rVV10", "starting_structure": "a measured one from the Crystallography Open Database"}, "values": {"electron_mass_mₑ": 1.6, "electron_masses_by_direction_mₑ": {"in the ab plane": 1.1, "along c": 28}, "electron_density_of_states_mass_mₑ": 6.7, "effective_density_of_conduction_states_at_300_K_per_cm3": 4.3e+20, "conduction_bottom_at": "zone-boundary point k = (0.5, 0, 0.5)", "distance_to_the_next_conduction_band_eV": 0.02, "hole_mass_mₑ": 1.1, "hole_masses_by_direction_mₑ": {"in the ab plane": 2.5, "along c": 0.5}, "hole_density_of_states_mass_mₑ": 1.6, "effective_density_of_valence_states_at_300_K_per_cm3": 5.2e+19, "valence_top_at": "Γ", "distance_to_the_next_valence_band_eV": 0.03}, "ground_state": {"method": "r²SCAN+rVV10", "program": "dft", "energy_above_hull_meV_per_atom": 0, "magnetic_order": "none"}, "run_times": {"this_property": ["r²SCAN+rVV10 single point with band energies, 3 runs (8 atoms, 3×3×3 k-mesh): from 6 s (bands at 1 k-point) to 17 s (bands at 35 k-points) on 4 vCPUs (AMD EPYC), summing to 34 s.", "r²SCAN+rVV10 single point with band energies, 4 runs (8 atoms, 3×3×3 k-mesh): from 12 s (bands at 265 k-points) to 16 s (bands at 320 k-points) on 16 vCPUs (AMD EPYC), summing to 57 s.", "BoltzTraP2, band interpolation and Boltzmann transport (8 atoms, 8 bands, 550 irreducible k-points): 22 s on 4 vCPUs (AMD EPYC).", "Together these used 19 vCPU-minutes."]}}